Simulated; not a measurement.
{"series": "added O, on bare RuAl(110)", "what_changes": "the coverage", "about": "These values are gathered from the members' own records, and the series may have further members that aren't given here. A pair of members is compared in the methods that have both. The methods disagree on it if two put it in opposite orders, each by more than any stated margin, and it's otherwise too close to tell if one is within that margin. Signs are counted likewise. A percentage is null where the mean size is within the margin. Agreement between methods doesn't show that they're right.", "quantities": [{"quantity": "the mean energy of 1/2 O₂(g) → O(surface), in eV", "methods_and_checks": ["r²SCAN+rVV10, on the lowest structures that a search on learned potentials and DFT's relaxations found. A mean or a change counts from the starting surface. RPBE and rev-vdW-DF2 are single points on the r²SCAN+rVV10 structures and lattice, and of those only rev-vdW-DF2 has dispersion. The cell keeps the untreated lattice, so a modified layer can be strained. Energies have no zero-point, thermal or spin–orbit terms, and none is a barrier. Against measurements, r²SCAN+rVV10 overbound atoms on metals by a mean 12% of their bonds (28% for halogens), where RPBE erred by 5%, and its shifts of levels were off by 38%. Both missed our marks."], "members": [{"member": "1.0 per nm², or 1/8 for each (1×1) cell of the unreconstructed face", "note": "The added atoms lie on the surface, and break none of its back bonds. Its own record lists a doubt.", "r²SCAN+rVV10": -3.27, "RPBE": -2.59, "rev-vdW-DF2": -3.15}, {"member": "4.0 per nm², or 1/2 for each (1×1) cell of the unreconstructed face", "note": "Back bonds broken in the cell: 32. Added atoms that lie beneath a neighbour: 0. Atoms other than H, N, O, S and halogens that lie over 1.2 Å from the starting places that they best match: 4 Al (up to 2.8 Å) and 4 Ru (up to 2.4 Å). With so many moved, another matching of the atoms could give far fewer broken and new bonds. New bonds among the surface's own atoms: 16 Ru–Ru and 4 Al–Ru. Its own record lists a doubt.", "r²SCAN+rVV10": -3.79, "RPBE": -3.16, "rev-vdW-DF2": -3.75}, {"member": "8.0 per nm², or 1 for each (1×1) cell of the unreconstructed face", "note": "Back bonds broken in the cell: 28. Added atoms that lie beneath a neighbour: 2. Atoms other than H, N, O, S and halogens that lie over 1.2 Å from the starting places that they best match: 4 Al (up to 3.0 Å; 2 lifted by over 1.5 Å, and at most 1.6) and 4 Ru (up to 2.4 Å). With so many moved, another matching of the atoms could give far fewer broken and new bonds. New bonds among the surface's own atoms: 15 Ru–Ru. Its own record lists a doubt.", "r²SCAN+rVV10": -3.75, "RPBE": -3.13, "rev-vdW-DF2": -3.67}, {"member": "12.0 per nm², or 3/2 for each (1×1) cell of the unreconstructed face", "note": "Back bonds broken in the cell: 69. Added atoms that lie beneath a neighbour: 7. Atoms other than H, N, O, S and halogens that lie over 1.2 Å from the starting places that they best match: 8 Al (up to 5.8 Å; 8 lifted by over 1.5 Å, and at most 4.5) and 7 Ru (up to 4.8 Å). With so many moved, another matching of the atoms could give far fewer broken and new bonds. New bonds among the surface's own atoms: 38 Ru–Ru, 3 Al–Ru and 1 Al–Al. Its own record lists a doubt.", "r²SCAN+rVV10": -3.82, "RPBE": -3.12, "rev-vdW-DF2": -3.73}, {"member": "16.0 per nm², or 2 for each (1×1) cell of the unreconstructed face", "note": "Back bonds broken in the cell: 73. Added atoms that lie beneath a neighbour: 8. Atoms other than H, N, O, S and halogens that lie over 1.2 Å from the starting places that they best match: 8 Al (up to 5.6 Å; 7 lifted by over 1.5 Å, and at most 4.6) and 7 Ru (up to 4.9 Å). With so many moved, another matching of the atoms could give far fewer broken and new bonds. New bonds among the surface's own atoms: 39 Ru–Ru and 2 Al–Ru. Its own record lists a doubt.", "r²SCAN+rVV10": -4.03, "RPBE": -3.31, "rev-vdW-DF2": -3.93}, {"member": "23.9 per nm², or 3 for each (1×1) cell of the unreconstructed face", "note": "Back bonds broken in the cell: 96. Added atoms that lie beneath a neighbour: 16. Atoms other than H, N, O, S and halogens that lie over 1.2 Å from the starting places that they best match: 12 Al (up to 3.7 Å; 12 lifted by over 1.5 Å, and at most 3.4) and 8 Ru (up to 2.5 Å). With so many moved, another matching of the atoms could give far fewer broken and new bonds. New bonds among the surface's own atoms: 40 Ru–Ru. Its own record lists a doubt.", "r²SCAN+rVV10": -3.93, "RPBE": -3.16, "rev-vdW-DF2": -3.79}], "agreement": {"margin": 0.03, "all methods": {"on_each_member's_sign": {"agree": 6, "disagree": 0}, "on_each_pair's_order": {"agree": 10, "disagree": 0, "too_close_to_tell": 5}}, "RPBE against r²SCAN+rVV10": {"on_each_member's_sign": {"agree": 6, "disagree": 0}, "on_each_pair's_order": {"agree": 10, "disagree": 0, "too_close_to_tell": 5}, "mean_difference": 0.687, "mean_absolute_difference_as_percent_of_the_mean_size": 18.2, "mean_absolute_difference_in_changes_between_members_as_percent_of_their_mean_size": 23.8}, "rev-vdW-DF2 against r²SCAN+rVV10": {"on_each_member's_sign": {"agree": 6, "disagree": 0}, "on_each_pair's_order": {"agree": 14, "disagree": 0, "too_close_to_tell": 1}, "mean_difference": 0.095, "mean_absolute_difference_as_percent_of_the_mean_size": 2.5, "mean_absolute_difference_in_changes_between_members_as_percent_of_their_mean_size": 14.4}}}, {"quantity": "the change of the work function, in eV", "methods_and_checks": [{"for": ["1.0 per nm², or 1/8 for each (1×1) cell of the unreconstructed face"], "about": "r²SCAN+rVV10, on the lowest structures that a search on learned potentials and DFT's relaxations found. A mean or a change counts from the starting surface. RPBE and rev-vdW-DF2 are single points on the r²SCAN+rVV10 structures and lattice, and of those only rev-vdW-DF2 has dispersion. The cell keeps the untreated lattice, so a modified layer can be strained. Energies have no zero-point, thermal or spin–orbit terms, and none is a barrier. Against measurements, r²SCAN+rVV10 overbound atoms on metals by a mean 12% of their bonds (28% for halogens), where RPBE erred by 5%, and its shifts of levels were off by 38%. Both missed our marks."}, {"for": ["4.0 per nm², or 1/2 for each (1×1) cell of the unreconstructed face", "8.0 per nm², or 1 for each (1×1) cell of the unreconstructed face", "12.0 per nm², or 3/2 for each (1×1) cell of the unreconstructed face", "16.0 per nm², or 2 for each (1×1) cell of the unreconstructed face", "23.9 per nm², or 3 for each (1×1) cell of the unreconstructed face"], "about": "r²SCAN+rVV10, on the lowest structures that a search on learned potentials and DFT's relaxations found. A mean or a change counts from the starting surface. RPBE and rev-vdW-DF2 are single points on the r²SCAN+rVV10 structures and lattice, and of those only rev-vdW-DF2 has dispersion. The cell keeps the untreated lattice, so a modified layer can be strained. Energies have no zero-point, thermal or spin–orbit terms, and none is a barrier. Against measurements, r²SCAN+rVV10 overbound atoms on metals by a mean 12% of their bonds (28% for halogens), where RPBE erred by 5%, and its shifts of levels were off by 38%. Both missed our marks. A rebuilt layer's shift of levels depends on the structure that its search ended in, which all the methods share. In 76 such layers a second search moved it by a mean 22% (0.24 eV) in r²SCAN+rVV10, and by up to 2 eV, with a change of sign. It moved 78 plain overlayers' shifts by a mean 4%, and seven of those by 0.05 to 0.5 eV."}], "members": [{"member": "1.0 per nm², or 1/8 for each (1×1) cell of the unreconstructed face", "note": "Its own record lists a doubt.", "r²SCAN+rVV10": 0.12, "RPBE": 0.12, "rev-vdW-DF2": 0.13}, {"member": "4.0 per nm², or 1/2 for each (1×1) cell of the unreconstructed face", "note": "Its own record lists a doubt.", "r²SCAN+rVV10": -0.14, "RPBE": -0.12, "rev-vdW-DF2": -0.11}, {"member": "8.0 per nm², or 1 for each (1×1) cell of the unreconstructed face", "note": "Its own record lists a doubt.", "r²SCAN+rVV10": 0.14, "RPBE": 0.16, "rev-vdW-DF2": 0.2}, {"member": "12.0 per nm², or 3/2 for each (1×1) cell of the unreconstructed face", "note": "Its own record lists a doubt.", "r²SCAN+rVV10": -0.29, "RPBE": -0.24, "rev-vdW-DF2": -0.24}, {"member": "16.0 per nm², or 2 for each (1×1) cell of the unreconstructed face", "note": "Its own record lists a doubt.", "r²SCAN+rVV10": 0.12, "RPBE": 0.13, "rev-vdW-DF2": 0.16}, {"member": "23.9 per nm², or 3 for each (1×1) cell of the unreconstructed face", "note": "Its own record lists a doubt.", "r²SCAN+rVV10": -0.29, "RPBE": -0.31, "rev-vdW-DF2": -0.25}], "agreement": {"margin": 0.03, "all methods": {"on_each_member's_sign": {"agree": 6, "disagree": 0}, "on_each_pair's_order": {"agree": 11, "disagree": 0, "too_close_to_tell": 4}}, "RPBE against r²SCAN+rVV10": {"on_each_member's_sign": {"agree": 6, "disagree": 0}, "on_each_pair's_order": {"agree": 11, "disagree": 0, "too_close_to_tell": 4}, "mean_difference": 0.0133, "mean_absolute_difference_as_percent_of_the_mean_size": 10.9, "mean_absolute_difference_in_changes_between_members_as_percent_of_their_mean_size": 11.5}, "rev-vdW-DF2 against r²SCAN+rVV10": {"on_each_member's_sign": {"agree": 6, "disagree": 0}, "on_each_pair's_order": {"agree": 11, "disagree": 0, "too_close_to_tell": 4}, "mean_difference": 0.0383, "mean_absolute_difference_as_percent_of_the_mean_size": 20.9, "mean_absolute_difference_in_changes_between_members_as_percent_of_their_mean_size": 8.5}}}, {"quantity": "the energy to take off Ru(g), in eV", "methods_and_checks": ["r²SCAN+rVV10. Each value is one local removal from the lowest structure that a search found, with ligands from within 5 Å. What stays behind was only relaxed, so a value is an upper bound, and can jump by several eV between members with the atom that was within reach and how well its hole heals. All the methods share those structures, so their agreement doesn't make such a jump a trend in etching. None has been checked against a measurement. RPBE and rev-vdW-DF2 are single points on the r²SCAN+rVV10 structures and lattice, and of those only rev-vdW-DF2 has dispersion. The cell keeps the untreated lattice, so a modified layer can be strained. Energies have no zero-point, thermal or spin–orbit terms, and none is a barrier."], "members": [{"member": "1.0 per nm², or 1/8 for each (1×1) cell of the unreconstructed face", "note": "Bonds cut: 6 Al–Ru and 1 Ru–O. Its own record lists a doubt.", "r²SCAN+rVV10": 7.56, "RPBE": 6.75, "rev-vdW-DF2": 7.87}, {"member": "8.0 per nm², or 1 for each (1×1) cell of the unreconstructed face", "note": "Bonds cut: 3 Al–Ru, 4 Ru–Ru and 1 Ru–O. Its own record lists a doubt.", "r²SCAN+rVV10": 7.45, "RPBE": 6.71, "rev-vdW-DF2": 7.92}, {"member": "16.0 per nm², or 2 for each (1×1) cell of the unreconstructed face", "note": "Bonds cut: 4 Ru–Ru and 2 Ru–O. Its own record lists a doubt.", "r²SCAN+rVV10": 5.93, "RPBE": 5.22, "rev-vdW-DF2": 6.46}, {"member": "23.9 per nm², or 3 for each (1×1) cell of the unreconstructed face", "note": "Bonds cut: 6 Ru–Ru and 1 Ru–O. Its own record lists a doubt.", "r²SCAN+rVV10": 8.21, "RPBE": 6.92, "rev-vdW-DF2": 8.47}], "agreement": {"margin": 0.03, "all methods": {"on_each_member's_sign": {"agree": 4, "disagree": 0}, "on_each_pair's_order": {"agree": 5, "disagree": 1}}, "RPBE against r²SCAN+rVV10": {"on_each_member's_sign": {"agree": 4, "disagree": 0}, "on_each_pair's_order": {"agree": 6, "disagree": 0}, "mean_difference": -0.888, "mean_absolute_difference_as_percent_of_the_mean_size": 12.2, "mean_absolute_difference_in_changes_between_members_as_percent_of_their_mean_size": 26.0}, "rev-vdW-DF2 against r²SCAN+rVV10": {"on_each_member's_sign": {"agree": 4, "disagree": 0}, "on_each_pair's_order": {"agree": 5, "disagree": 1}, "mean_difference": 0.393, "mean_absolute_difference_as_percent_of_the_mean_size": 5.4, "mean_absolute_difference_in_changes_between_members_as_percent_of_their_mean_size": 14.0}}}, {"quantity": "the energy to take off AlO(g), in eV", "methods_and_checks": ["r²SCAN+rVV10. Each value is one local removal from the lowest structure that a search found, with ligands from within 5 Å. What stays behind was only relaxed, so a value is an upper bound, and can jump by several eV between members with the atom that was within reach and how well its hole heals. All the methods share those structures, so their agreement doesn't make such a jump a trend in etching. None has been checked against a measurement. RPBE and rev-vdW-DF2 are single points on the r²SCAN+rVV10 structures and lattice, and of those only rev-vdW-DF2 has dispersion. The cell keeps the untreated lattice, so a modified layer can be strained. Energies have no zero-point, thermal or spin–orbit terms, and none is a barrier."], "members": [{"member": "1.0 per nm², or 1/8 for each (1×1) cell of the unreconstructed face", "note": "Bonds cut: 6 Al–Ru, 2 Ru–O and 1 Al–O. It had none of its 1 ligand, and took 1 from other atoms. Its own record lists a doubt.", "r²SCAN+rVV10": 7.47, "RPBE": 6.32, "rev-vdW-DF2": 7.09}, {"member": "4.0 per nm², or 1/2 for each (1×1) cell of the unreconstructed face", "note": "Bonds cut: 2 Al–Ru and 3 Al–O. It had 1 of its 1 ligand already. Its own record lists a doubt.", "r²SCAN+rVV10": 8.28, "RPBE": 7.01, "rev-vdW-DF2": 7.76}, {"member": "8.0 per nm², or 1 for each (1×1) cell of the unreconstructed face", "note": "Bonds cut: 2 Al–Ru, 3 Al–O and 1 Al–Al. It had 1 of its 1 ligand already. Its own record lists a doubt.", "r²SCAN+rVV10": 8.23, "RPBE": 6.83, "rev-vdW-DF2": 7.51}, {"member": "12.0 per nm², or 3/2 for each (1×1) cell of the unreconstructed face", "note": "Bonds cut: 2 Al–Ru and 3 Al–O. It had 1 of its 1 ligand already. Its own record lists a doubt.", "r²SCAN+rVV10": 7.29, "RPBE": 5.68, "rev-vdW-DF2": 6.35}, {"member": "16.0 per nm², or 2 for each (1×1) cell of the unreconstructed face", "note": "Bonds cut: 2 Al–Ru and 3 Al–O. It had 1 of its 1 ligand already. Its own record lists a doubt.", "r²SCAN+rVV10": 8.3, "RPBE": 6.91, "rev-vdW-DF2": 7.7}, {"member": "23.9 per nm², or 3 for each (1×1) cell of the unreconstructed face", "note": "Bonds cut: 5 Al–O. It had 1 of its 1 ligand already. Its own record lists a doubt.", "r²SCAN+rVV10": 7.71, "RPBE": 6.03, "rev-vdW-DF2": 6.92}], "agreement": {"margin": 0.03, "all methods": {"on_each_member's_sign": {"agree": 6, "disagree": 0}, "on_each_pair's_order": {"agree": 13, "disagree": 1, "too_close_to_tell": 1}}, "RPBE against r²SCAN+rVV10": {"on_each_member's_sign": {"agree": 6, "disagree": 0}, "on_each_pair's_order": {"agree": 13, "disagree": 1, "too_close_to_tell": 1}, "mean_difference": -1.42, "mean_absolute_difference_as_percent_of_the_mean_size": 18.0, "mean_absolute_difference_in_changes_between_members_as_percent_of_their_mean_size": 46.0}, "rev-vdW-DF2 against r²SCAN+rVV10": {"on_each_member's_sign": {"agree": 6, "disagree": 0}, "on_each_pair's_order": {"agree": 13, "disagree": 1, "too_close_to_tell": 1}, "mean_difference": -0.658, "mean_absolute_difference_as_percent_of_the_mean_size": 8.4, "mean_absolute_difference_in_changes_between_members_as_percent_of_their_mean_size": 46.6}}}, {"quantity": "the energy to take off RuO₄(g), in eV", "methods_and_checks": ["r²SCAN+rVV10. Each value is one local removal from the lowest structure that a search found, with ligands from within 5 Å. What stays behind was only relaxed, so a value is an upper bound, and can jump by several eV between members with the atom that was within reach and how well its hole heals. All the methods share those structures, so their agreement doesn't make such a jump a trend in etching. None has been checked against a measurement. RPBE and rev-vdW-DF2 are single points on the r²SCAN+rVV10 structures and lattice, and of those only rev-vdW-DF2 has dispersion. The cell keeps the untreated lattice, so a modified layer can be strained. Energies have no zero-point, thermal or spin–orbit terms, and none is a barrier."], "members": [{"member": "8.0 per nm², or 1 for each (1×1) cell of the unreconstructed face", "note": "Bonds cut: 4 Ru–Ru, 3 Al–Ru, 9 Al–O and 2 Ru–O. It had none of its 4 ligands, and took 4 from other atoms. With the rest in its lowest known form it would be 14.40 eV in r²SCAN+rVV10, by a run with a doubt. Its own record lists a doubt.", "r²SCAN+rVV10": 14.71, "RPBE": 11.51, "rev-vdW-DF2": 13.52}, {"member": "12.0 per nm², or 3/2 for each (1×1) cell of the unreconstructed face", "note": "Bonds cut: 4 Al–Ru, 3 Ru–Ru and 12 Al–O. It had none of its 4 ligands, and took 4 from other atoms. With the rest in its lowest known form it would be 13.78 eV in r²SCAN+rVV10, by a run with a doubt. Its own record lists a doubt.", "r²SCAN+rVV10": 20.25, "RPBE": 16.44, "rev-vdW-DF2": 18.55}, {"member": "16.0 per nm², or 2 for each (1×1) cell of the unreconstructed face", "note": "Bonds cut: 4 Ru–Ru and 12 Al–O. It had 2 of its 4 ligands, and took 2 from other atoms. With the rest in its lowest known form it would be 17.91 eV in r²SCAN+rVV10, by a run with a doubt. Its own record lists a doubt.", "r²SCAN+rVV10": 19.29, "RPBE": 14.88, "rev-vdW-DF2": 17.53}, {"member": "23.9 per nm², or 3 for each (1×1) cell of the unreconstructed face", "note": "Bonds cut: 12 Al–O, 2 Ru–O and 6 Ru–Ru. It had 1 of its 4 ligands, but by the net change it left 1 of those behind, and took 4 from other atoms. Its own record lists a doubt.", "r²SCAN+rVV10": 13.61, "RPBE": 10.1, "rev-vdW-DF2": 12.48}], "agreement": {"margin": 0.03, "all methods": {"on_each_member's_sign": {"agree": 4, "disagree": 0}, "on_each_pair's_order": {"agree": 6, "disagree": 0}}, "RPBE against r²SCAN+rVV10": {"on_each_member's_sign": {"agree": 4, "disagree": 0}, "on_each_pair's_order": {"agree": 6, "disagree": 0}, "mean_difference": -3.73, "mean_absolute_difference_as_percent_of_the_mean_size": 22.0, "mean_absolute_difference_in_changes_between_members_as_percent_of_their_mean_size": 16.0}, "rev-vdW-DF2 against r²SCAN+rVV10": {"on_each_member's_sign": {"agree": 4, "disagree": 0}, "on_each_pair's_order": {"agree": 6, "disagree": 0}, "mean_difference": -1.44, "mean_absolute_difference_as_percent_of_the_mean_size": 8.5, "mean_absolute_difference_in_changes_between_members_as_percent_of_their_mean_size": 9.8}}}]}